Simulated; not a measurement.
{"formula": "Ti6CSb2", "space_group": "I4/mmm", "property": "Mössbauer parameters", "of": {"nucleus": "121Sb"}, "method": {"name": "r²SCAN", "program": "dft", "known_error": "In our tests its isomer shifts missed 16 measured ones by 0.5 mm/s on average, and its quadrupole couplings missed 83 measured ones of various elements, three of them Sb's, by 10% in the median."}, "notes": ["The parameters are for atoms at rest. Velocities are for the γ ray of 37.13 keV. The coupling is eQVzz, for the ground level's tabulated quadrupole moment Q of −543 mb (Stone, IAEA, INDC(NDS)-0833, 2021).", "The hyperfine field rests on the calculated magnetic order, leaves out its orbital and dipolar parts, and isn't given as a value. At Sb in Pd₂MnSb it was 15% too large (Phys. Rev. C 13, OSTI 7362589).", "The isomer shift is against InSb, from the density at the nucleus by a straight line that is fitted to the measured shifts of 16 sites. In our tests that line put InSb itself at +0.47 mm/s, and not at zero. How well it ranks similar crystals hasn't been tested.", "Spin–orbit coupling is left out, which can move the gradients at and beside Sb. In our tests it moved some heavy elements' by next to nothing, and Bi's in Bi₂Se₃ by over half.", "The gradients are those of the magnetic state, whose order, uneven filling of the orbitals or slight distortion can give a site a gradient or an asymmetry that the structure's symmetry forbids."], "caution": "The crystal's structure or ground state is in some doubt; see the notes after the results.", "values": {"sites": {"Sb": {"isomer_shift_mm_per_s": 2.78, "quadrupole_coupling_mm_per_s": 1.52, "Vzz_1e21_V_per_m2": -3.46, "asymmetry": 0.54, "Vzz_axis": "at right angles to c", "contact_hyperfine_field_T": null}}}, "structure": {"cell": {"a": 5.805, "c": 8.679}, "sites": [["Ti", "4e", 0, 0, 0.246], ["Ti", "8h", 0.2596, 0.2596, 0], ["C", "2a", 0, 0, 0], ["Sb", "4d", 0, 0.5, 0.25]], "relaxed_in": "r²SCAN", "starting_structure": "a calculated one from the Alexandria database"}, "ground_state": {"method": "r²SCAN", "program": "dft", "energy_above_hull_meV_per_atom": 74, "magnetic_order": "antiferromagnetic"}, "notes_on_the_results": {"notes": ["At Sb the calculation gives a contact hyperfine field of zero.", "By Löwdin's projections, Sb's valence shell holds 1.51 s and 3.89 p electrons, of which the p orbital along the axis of Vzz holds 1.30 electrons, and the two across it 1.29 each on average. These counts move charge from anions to cations, so they compare only between sites with like neighbours, and to about 0.03 electron. In our tests an imbalance of under 0.2 electron followed the gradient poorly. In a few test crystals an s electron was worth about −19 mm/s of shift, and a p electron +1.", "The remaining notes are on the crystal's structure and ground state.", "DFT often gives a metal weak moments that the real one lacks, so this one's may not be real.", "In its magnetic order, a distortion strains the crystal by up to 3.0% and shifts atoms by up to 0.06 Å, which is averaged out in the structure that is given."]}, "run_times": {"this_property": ["r²SCAN single point with electric field gradients, 2 runs (18 atoms, spin-polarised): 64 s (294 k-points) and 79 s (640 k-points) on 16 vCPUs (AMD EPYC).", "r²SCAN single point (18 atoms, 300 k-points, spin-polarised): 84 s on 16 vCPUs (AMD EPYC).", "Together these used 61 vCPU-minutes."]}}